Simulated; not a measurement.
{"formula": "BaAg4Ge2", "space_group": "Cmmm", "property": "optical response and colour of a metal", "method": {"name": "r²SCAN", "program": "dft", "known_error": "In our tests on 21 metals, its reflectance near 633 nm missed the measured one by 4 percentage points in the median, but by 19 to 28 in copper, TiN and AuAl₂, and in an earlier test by 38 in VN."}, "notes": ["The spectrum is that of independent particles, without local fields or spin–orbit coupling. The free electrons' damping isn't calculated, but taken as 0.1 eV. The transitions between bands are smeared by 0.1 eV, and their lifetimes, which would smooth peaks and dips, are left out.", "A reflectance is a flat surface's at normal incidence, and the colour is that of its mirror reflection in daylight. They and ε are means over polarisations. The film is free-standing and has that mean ε, and the sunlight is AM1.5G. The sphere is far smaller than the wavelength, and a value for a range is a mean over photon energy.", "r²SCAN puts the filled d bands of Ag too high, so any transitions from them begin too low, in a true metal by some tenths of an eV.", "The lowest plasmon is taken as the first energy at which ε₁ rises through zero with an ε₂ under 2, or under 5 if that zero is sharp. The strongest peak of energy loss can lie far higher. Over 8 eV ε₁ often grazes zero, so the plasmon can be many eV wide, and another zero could have counted. Its energy hasn't been tested against measurement."], "structure": {"cell": {"a": 4.595, "b": 14.159, "c": 4.625}, "sites": [["Ba", "2a", 0, 0, 0], ["Ag", "4i", 0, 0.3121, 0], ["Ag", "4j", 0, 0.1881, 0.5], ["Ge", "4j", 0, 0.4085, 0.5]], "relaxed_in": "r²SCAN", "starting_structure": "a calculated one from the Alexandria database"}, "values": {"unscreened_plasma_energy_of_free_electrons_eV": 5.16, "least_unscreened_plasma_energy_over_polarisations_eV": 4.57, "polarisation_of_plasmon_and_onset": "along b", "lowest_plasmon_eV": 10.64, "interband_onset_eV": null, "reflectance_percent": {"450 nm": 48, "550 nm": 52, "633 nm": 53, "650 nm": 53}, "permittivity_at_633_nm": {"ε1": -3.0, "ε2": 12}, "interband_ε2": {"0.5 eV": 51, "0.75 eV": 36, "1 eV": 24, "1.25 eV": 15, "1.5 eV": 11, "2 eV": 12, "3 eV": 8.7, "5 eV": 5.3}, "plasmonic_quality_−ε1/ε2_at_633_nm": 0.25, "colour_CIELAB": {"L*": 77, "a*": -1, "b*": 4, "C*": 4}, "sunlight_absorbed_by_an_opaque_piece_percent": 40, "daylight_through_a_10_nm_film_percent": 37, "width_of_hyperbolic_range_eV": 0.0, "absorption_of_a_small_sphere_in_water_um2_per_um3": {"400 to 700 nm": 22, "700 to 1350 nm": 8.2}, "mean_interband_ε2_from_800_to_2500_nm": 26}, "ground_state": {"method": "r²SCAN", "program": "dft", "energy_above_hull_meV_per_atom": 51, "magnetic_order": "none"}, "notes_on_the_results": {"notes": ["The free electrons' plasma energy is 5.16 eV (4.6 along a, 6.1 along b and 4.6 along c). The plasmon is given for light polarised along b, where the crystal conducts best. That polarisation's ε₁ first rises through zero at 7.75 eV, but with an ε₂ of 2.4 that is too damped to count as a plasmon. With such a loss a zero counts only if its width is under a fifth of its energy, and this one's width is more than that energy. The lowest zero that is sharp, or has little loss, is the plasmon at 10.64 eV.", "For light polarised along b, the ε₂ of the transitions between bands is already over 1 at 0.3 eV, the lowest energy that is looked at, so no onset is given. A clear window, in which it stays under 1 just above the plasmon, is looked for only where the plasmon lies under 5 eV.", "At 633 nm, by axis, ε is 4.0 + 15i along a, −14 + 12i along b and 1.1 + 9.8i along c. Depending on the polarisation, it reflects 45% along a, 74% along b and 40% along c, a contrast of 34 points.", "The absorption of a small sphere of it in water has no strong, clear peak between 0.5 and 5 eV, but rises to 89 μm² per μm³ by 5 eV. The sphere's plasmon needs ε₁ near −3.5 and a small ε₂.", "From 1.45 eV to 4.12 eV, ε₁ is negative for one polarisation and positive for another, and that is the widest of several such stretches. But to count as hyperbolic it has to be larger in size than ε₂ in both, and no such range is 0.05 eV wide. Within that stretch it comes nearest at 1.76 eV, where ε is 6.0 + 11i along a, −17 + 12i along b and 0.12 + 11i along c."]}, "run_times": {"this_property": ["r²SCAN single point with independent-particle optics (7 atoms, 400 k-points, 100-point k-mesh for the optics, 108 bands, k·p interpolation between the k-points): 58 s on 4 vCPUs (AMD EPYC)."]}}